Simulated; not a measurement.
{"formula": "Nb3Ge", "space_group": "Pm-3n", "property": "relaxed structure and ground state", "method": {"name": "MS2", "program": "VASP 6.6.1", "in_general": "The crystal is relaxed with density functional theory in VASP, a plane-wave PAW code, using MS2, a meta-GGA functional, with spin. DFT starts from a learned potential's guess (PET-MAD or PET-OMat) where that lies near the starting structure, and from the starting structure too where the guess goes far. A few collinear magnetic orders are tried wherever a moment survives, and the relaxation keeps the starting symmetry unless such an order lowers it. All this is at 0 K, for perfectly ordered crystals, without zero-point energy, spin–orbit coupling, a Hubbard U or long-range dispersion forces. VASP gives the energies, forces and stresses, and our own optimiser moves the atoms and the cell, with the stress corrected for the finite cutoff. In our tests, runs on one structure settled in states up to 0.17 eV per atom apart, and volumes were up to 8% too small."}, "values": {"volume_Å3_per_atom": 16.77, "density_g_per_cm3": 8.7, "formation_energy_eV_per_atom": -0.352, "band_gap_eV": 0.0, "magnetic_order": "none"}, "structure": {"cell": {"a": 5.12}, "sites": [["Nb", "6c", 0.25, 0, 0.5], ["Ge", "2a", 0, 0, 0]], "relaxed_in": "MS2", "starting_structure": "a calculated one from the Materials Project", "before_relaxation": {"space_group": "Pm-3n", "cell": {"a": 5.172}, "sites": [["Nb", "6c", 0.25, 0, 0.5], ["Ge", "2a", 0, 0, 0]]}}, "notes_on_the_results": {"notes": ["Relaxed Nb₃Ge: space group Pm-3n, 8 atoms in the primitive cell, 16.77 Å³ per atom, 8.70 g/cm³", "Neighbours: Nb has 10 Nb (2 at 2.56 and 8 at 3.14 Å) and 4 Ge at 2.86 Å. Ge has 12 Nb at 2.86 Å [icosahedron].", "Formation energy: −0.352 eV per atom, from bcc Nb (space group Im-3m) and Ge (space group Fd-3m).", "Magnetism: no moments. No lower state came from starting with parallel or opposed spins.", "Band gap (MS2): none, so it is a metal. The density of states at the Fermi level, averaged over about 0.1 eV, is 1.66 per eV per atom."]}, "run_times": {"this_calculation": ["VASP, MS2 single point, 6 runs (8 atoms): from 1.7 min (256 k-points, light settings) to 8.9 min (256 k-points, spin-polarised, light settings) on 4 vCPUs (AMD EPYC), summing to 31 min.", "VASP, MS2 single point, 3 runs (16 atoms, 128 k-points, spin-polarised, light settings): 8.3 to 9.2 min each on 16 vCPUs, summing to 26 min.", "The learned potential PET-OMat, finite-difference Hessian to precondition DFT's relaxation (8 atoms): 9 s on 4 vCPUs (AMD EPYC).", "VASP, MS2 relaxation (8 atoms, 128 k-points, 3 steps): 3.0 min on 16 vCPUs (AMD EPYC).", "VASP, MS2 single point with band energies (8 atoms, 500 k-points, bands at 44 k-points): 3.7 min on 16 vCPUs (AMD EPYC).", "Together these used 11 vCPU-hours."]}}